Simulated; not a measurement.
{"formula": "Sr4BiNTe", "space_group": "I4mm", "property": "band gap", "method": {"name": "HSE06, without phonons or spin–orbit coupling, but for the values that name the coupling", "program": "dft", "known_error": "In our tests on 56 compounds of Tl, Pb or Bi, HSE06 without spin–orbit coupling missed the measured gap by 0.5 eV on average, and was usually too wide."}, "notes": ["The change that spin–orbit coupling makes to the gap is from HSE06 made self-consistent with it.", "In our tests on 16 gaps under 4 eV, HSE06 with the coupling was 0.2 eV narrower than measured on average, and it can be 1 eV narrower in an ionic crystal.", "Coordinates of k are in the reciprocal axes of the conventional cell."], "structure": {"cell": {"a": 5.073, "c": 17.073}, "sites": [["Sr", "2a", 0, 0, 0], ["Sr", "2a", 0, 0, 0.3198], ["Sr", "4b", 0, 0.5, 0.1603], ["Bi", "2a", 0, 0, 0.8003], ["N", "2a", 0, 0, 0.1457], ["Te", "2a", 0, 0, 0.5173]], "relaxed_in": "r²SCAN+rVV10", "starting_structure": "a calculated one, made by putting other elements into a structure from the Materials Project or the Crystallography Open Database and relaxing it with the learned potential PET-OMat"}, "values": {"band_gap_eV": 1.34, "gap_type": "indirect", "valence_top_at": "Γ", "conduction_bottom_at": "zone-boundary point k = (0, 0, 1)", "least_direct_gap_eV": 1.6, "least_direct_gap_at": "zone-boundary point k = (0, 0, 1)", "band_gap_with_spin_orbit_eV": 0.94, "least_direct_gap_with_spin_orbit_eV": 1.16}, "ground_state": {"method": "r²SCAN+rVV10", "program": "dft", "energy_above_hull_meV_per_atom": 31, "band_gap_eV": 0.91, "band_gap_with_spin_orbit_eV": 0.68, "magnetic_order": "none"}, "notes_on_the_results": {"notes": ["The coupling changes the ground state's gap, and its direct gaps on average, by so little that the bands are taken not to be inverted by it."]}, "run_times": {"this_property": ["HSE06 single point with band energies (7 atoms, 64 k-points, bands at 1 k-point): 23 s on 16 vCPUs (AMD EPYC).", "HSE06+SOC single point (7 atoms, 64 k-points): 77 s on 16 vCPUs (AMD EPYC).", "Together these used 27 vCPU-minutes."]}}